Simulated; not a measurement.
{"formula": "ScNiRuAl", "space_group": "F-43m", "property": "Mössbauer parameters", "of": {"nucleus": "99Ru"}, "method": {"name": "r²SCAN", "program": "dft", "known_error": "In our tests its isomer shifts missed 11 measured ones by 0.06 mm/s on average, of a range of 1.9."}, "notes": ["The parameters are for atoms at rest. Velocities are for the γ ray of 89.4 keV.", "The isomer shift is against Ru metal, from the density at the nucleus by a straight line that is fitted to the measured shifts of 11 sites. Four of those are complex ions, which we calculated in salts of our own choice."], "structure": {"cell": {"a": 6.09}, "sites": [["Sc", "4a", 0, 0, 0], ["Ni", "4c", 0.25, 0.25, 0.25], ["Ru", "4d", 0.75, 0.75, 0.75], ["Al", "4b", 0.5, 0.5, 0.5]], "relaxed_in": "r²SCAN", "starting_structure": "a calculated one from the Open Quantum Materials Database"}, "values": {"sites": {"Ru": {"isomer_shift_mm_per_s": -0.31, "quadrupole_coupling_mm_per_s": 0}}}, "ground_state": {"method": "r²SCAN", "program": "dft", "energy_above_hull_meV_per_atom": 8, "magnetic_order": "none"}, "notes_on_the_results": {"notes": ["By Löwdin's projections, Ru's d orbitals hold 7.68 electrons. These counts move charge from anions to cations, so they compare only between sites with like neighbours, and to about 0.03 electron."]}, "run_times": {"this_property": ["r²SCAN single point with electric field gradients, 2 runs (4 atoms): 16 s (19×19×19 k-mesh) and 30 s (26×26×26 k-mesh) on 4 vCPUs (AMD EPYC).", "r²SCAN single point (4 atoms, 16×16×16 k-mesh): 13 s on 4 vCPUs (AMD EPYC).", "Together these used 3.9 vCPU-minutes."]}}